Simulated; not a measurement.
{"defect": "In in place of Si", "place": "3.0 Å into the amorphous SiO₂ from interface 1, amorphous InGaZnO₄ under amorphous SiO₂", "stack": "amorphous SiO₂ on amorphous InGaZnO₄ (model 2)", "series": ["In on the Si site of amorphous SiO₂ in a stack of amorphous SiO₂ on amorphous InGaZnO₄ (model 2), by its depth at interface 1, amorphous InGaZnO₄ under amorphous SiO₂"], "model": "The clean cell has 245 atoms and is 11.0 × 11.0 Å in the plane. It repeats 14 Å of amorphous InGaZnO₄ and 13 Å of amorphous SiO₂, with no vacuum. The periodic stack has 14 Å of amorphous InGaZnO₄ and 13 Å of amorphous SiO₂, with two abrupt interfaces and no hydrogen. Both glasses were melted and quenched together, with walls to keep their cations from mixing, on the learned potential NEP89, and then annealed on the learned potential PET-MAD, while a restraint kept the layers from polarising along the normal. This one was chosen from 8 that r²SCAN relaxed, by their energies, gaps, built-in fields and odd coordinations. r²SCAN aged it by keeping whichever of 280 local disturbances lowered it, and relaxed its atoms and its period at a fixed area. It is one model of many possible local structures.", "method": "Plane-wave PAW DFT in our DFT code, with waves that fade out about a cutoff of 510 eV and end at 561, the one k-point (¼, ¼, ¼) and 0.01 eV of Gaussian smearing. The meta-GGA r²SCAN and the screened hybrid HSE06 each relaxed all the atoms, at a fixed lattice. The learned potential PET-MAD, which knows no charge, relaxed 48 starts near this site and proposed 16 forms. Rough neutral single points, and then the relaxed states' orbitals, suggested which charges could be stable with the Fermi level between about -1.3 and 4.2 eV on HSE06's scale below. No charge past ±4 was tried, nor past ±2 in a cell that differs from the clean one only by an O atom or an added H. r²SCAN relaxed the likeliest forms, and some that were built by rule, with the charge 0 or −1. In each charge that it held, it also relaxed any new form among the lowest two that another learned potential found from those forms and 32 or more distortions. That search had two rounds, whose starts and forms are counted together, repeats included. The second had more and other distortions, and handed up to twice as many forms to r²SCAN. HSE06 relaxed the lowest of them and further starts, with the charge +1, 0 or −1. Each charge's lowest state was then solved again, in every functional, with a free spin and a search for lower electronic states. A charge counts only if it stays at the defect. Its periodic images are removed by this study's own solution of Komsa and Pasquarello's model, with a Gaussian charge and a fitted dipole between layers of calculated permittivity, lined up at the far atoms. As a check, HSE06 relaxed each state again in a cell of twice the area, without that search. A layer's band edges are calculated apart, in the same functional on a k-mesh, and lined up by the potential at its inner atoms. They are the bulk material's, and lack a thin layer's confinement, though a monolayer's are those of the lone sheet. A crystal's have r²SCAN's shift from spin–orbit coupling, which nothing else has, and a glass's lie in the tails of its bands. No energy has vibrations or temperature.", "known_errors": "Against 10 measured levels of dangling bonds at Si and SiC under SiO₂, HSE06 was 0.58 eV off on average (28% of the gap). That failed our check, as it did no better between like cases than predicting no change. On Si its +1/0 levels were on average 0.31 eV too low (28%), and its 0/−1 levels 0.13 eV too high (12%). On SiC those of a C adatom over a second-layer C, which may not be the measured centre, were 2.01 eV too high (62%). Against 46 measured levels of main-group defects in bulk crystals, placed in the middle of such stacks' channels, HSE06 gave a value for 43, and was 0.13 eV off on average (7% of the gap). That missed our marks, but beat predicting no change between like cases. Against 24 measured levels of transition metals placed likewise, HSE06 was 0.18 eV off on average (13% of the gap). That passed our check. Against 9 measured levels in insulators, which are less surely assigned, HSE06 gave a value for 7, and was 0.54 eV off on average (8% of the insulator's calculated gap), mostly too low. That missed our marks, but beat predicting no change between like cases. Against 36 measured valence offsets at insulators, HSE06 was 0.73 eV off on average (36% of their size), mostly too low. That missed our marks, but beat predicting no change between like cases. HSE06's isotropic hyperfine couplings were a median of 22% from 9 measured ones. That missed our marks, but beat predicting no change between like cases. This stack's HSE06 barrier for holes from amorphous InGaZnO₄ into amorphous SiO₂, as a mean over its interfaces, is 0.48 eV (30%) under one laboratory's measurement. A 4×4 k-mesh moved r²SCAN's formation energies of seven defects by up to 0.03 eV (about 1%) in a stack on Si that is 12 Å wide, and a Si vacancy's by 0.18 eV (about 5%) in one of 11 Å. The search for forms had one round unless the method says two, and it can miss a lower one, above all in a glass. After one round, a harder search put some charge over 0.1 eV lower in r²SCAN in 18 of 70 random defects, by 0.55 eV on average (19% of those formation energies) and up to 1.3. After two, a third round did so in 8 of 50 others, by 0.47 eV on average (23% of those formation energies) and up to 1.0. A state with fewer than two unpaired electrons had our DFT code's light search for lower electronic states, and its standard one lowered none of 180 such states. In 139 defects, VASP's r²SCAN levels on the same structures differed by 0.02 eV on average (0.8% of the first layer's HSE06 gap).", "notes": ["In HSE06's charge +1 the stack's own anions have bonded to each other (O90–O177), which takes two holes. A level that makes such a bond may be the stack's own, and the search reaches it beside only some defects.", "The defect may have further levels in its own layer's wider gap, since a charge whose orbital lies in the bands of amorphous InGaZnO₄ can't be kept on it here."], "conventions": "Edges, levels and orbitals count from each functional's own valence edge of amorphous InGaZnO₄, where that layer comes nearest to the defect. A formation energy has the Fermi level there, and exchanges atoms with tetragonal In and Si. A solid element has its r²SCAN structure, a dense k-mesh, and no spin unless it's Cr, Mn, Fe, Co or Ni. A hybrid's energy for a metal is a doubtful zero, as the program often warned there of an unstable state, and its search lowered Co and Ni by 0.1 to 0.3 eV an atom. Atoms keep their numbers in the clean stack. The near atoms' places count from the defect's centre, with z across the layers. Each is at its periodic image nearest that, so a bond may cross the cell's edge. An IAO charge is an atom's charge in our DFT code's intrinsic atomic orbitals. A distortion includes any shift of whole layers against each other, which so small a cell can exaggerate.", "the_site_in_the_clean_stack_in_HSE06": {"atoms": [{"atom": "Si156", "bonds_angstrom": ["O 1.609", "O 1.609", "O 1.613", "O 1.617"], "bond_angles_degrees": [103.6, 108.1, 109.8, 110.4, 111.3, 113.6], "iao_charge": 1.83}]}, "band_edges_eV": {"HSE06": {"amorphous InGaZnO₄": {"valence": 0.0, "conduction": 2.62}, "amorphous SiO₂": {"valence": -1.31, "conduction": 6.16}}, "HISS": {"amorphous InGaZnO₄": {"valence": 0.0, "conduction": 3.55}, "amorphous SiO₂": {"valence": -1.46, "conduction": 7.08}}, "TASK": {"amorphous InGaZnO₄": {"valence": 0.0, "conduction": 2.47}, "amorphous SiO₂": {"valence": -1.53, "conduction": 6.97}}, "r²SCAN": {"amorphous InGaZnO₄": {"valence": 0.0, "conduction": 1.51}, "amorphous SiO₂": {"valence": -1.28, "conduction": 5.08}}}, "lowest held charges as the Fermi level rises through the gap of amorphous InGaZnO₄": {"HSE06": ["+1", "−1"], "HISS": ["+1", "−1"], "TASK": ["−1"], "r²SCAN": ["−1"]}, "charge_transition_levels": [{"charges": "+1/0", "eV": {"HSE06": 0.99, "HISS": 1.44, "TASK": -0.14}, "against amorphous InGaZnO₄": {"in the gap": ["HSE06", "HISS"], "under the valence edge": ["TASK"]}, "in_HSE06": {"both_charges_can_be_the_lowest": false, "mass_weighted_distortion_angstrom_root_u": 8.1, "note": "The two charges differ in their bonds, so the distortion and any relaxation energy include that rebonding, which may have a barrier.", "from the edges of amorphous InGaZnO₄, eV": {"over_valence": 0.99, "under_conduction": 1.63}, "from the edges of amorphous SiO₂, eV": {"over_valence": 2.3, "under_conduction": 5.17}, "eV in a cell of twice the area": 1.04}}, {"charges": "+1/−1", "eV": {"HSE06": 0.93, "HISS": 1.36, "TASK": -0.1}, "against amorphous InGaZnO₄": {"in the gap": ["HSE06", "HISS"], "under the valence edge": ["TASK"]}, "in_HSE06": {"both_charges_can_be_the_lowest": true, "mass_weighted_distortion_angstrom_root_u": 13.3, "note": "The two charges differ in their bonds, so the distortion and any relaxation energy include that rebonding, which may have a barrier.", "from the edges of amorphous InGaZnO₄, eV": {"over_valence": 0.93, "under_conduction": 1.7}, "from the edges of amorphous SiO₂, eV": {"over_valence": 2.24, "under_conduction": 5.24}, "eV in a cell of twice the area": 0.93}}, {"charges": "0/−1", "eV": {"HSE06": 0.86, "HISS": 1.28, "TASK": -0.06}, "against amorphous InGaZnO₄": {"in the gap": ["HSE06", "HISS"], "under the valence edge": ["TASK"]}, "in_HSE06": {"both_charges_can_be_the_lowest": false, "mass_weighted_distortion_angstrom_root_u": 7.8, "from the edges of amorphous InGaZnO₄, eV": {"over_valence": 0.86, "under_conduction": 1.76}, "from the edges of amorphous SiO₂, eV": {"over_valence": 2.17, "under_conduction": 5.3}, "at the fixed atoms of charge 0": {"vertical_level_eV": 2.8, "relaxation_energy_eV": 1.94}, "eV in a cell of twice the area": 0.82}}], "U = E(q+1) + E(q−1) − 2E(q), in eV, by q": {"0": {"HSE06": -0.13, "HISS": -0.16, "TASK": 0.08}}, "charge_states": [{"charge": "+1", "formation_energy_eV": {"HSE06": 6.62, "HISS": 6.58}, "in_HSE06": {"net_spin_moment_mu_B": 0, "atoms": [{"atom": "In246", "bonds_angstrom": {"O136": 1.956, "O102": 1.959, "O104": 2.011, "O177": 2.352}, "bond_angles_degrees": [80.6, 91.3, 99.0, 99.7, 102.9, 156.5], "iao_charge": 1.41}, {"atom": "In33", "bonds_angstrom": {"O106": 2.072, "O79": 2.106, "O78": 2.122, "O122": 2.145, "O241": 2.195}, "iao_charge": 1.27, "iao_charge_in_the_clean_stack": 1.25}, {"atom": "O186", "bonds_angstrom": {"Si157": 1.608, "Zn44": 1.93}, "bond_angles_degrees": [123.1], "iao_charge": -1.06, "iao_charge_in_the_clean_stack": -1.03}, {"atom": "In34", "bonds_angstrom": {"O98": 2.007, "O222": 2.091, "O78": 2.116, "O183": 2.191, "O82": 2.325}, "iao_charge": 1.28, "iao_charge_in_the_clean_stack": 1.29}, {"atom": "O192", "bonds_angstrom": {"Si158": 1.606, "In23": 2.261, "In36": 2.343}, "bond_angles_degrees": [92.2, 98.8, 106.5], "iao_charge": -0.9, "iao_charge_in_the_clean_stack": -0.91}, {"atom": "In36", "bonds_angstrom": {"O134": 2.004, "O221": 2.029, "O120": 2.116, "O233": 2.239, "O192": 2.343}, "iao_charge": 1.33, "iao_charge_in_the_clean_stack": 1.34}, {"atom": "O87", "bonds_angstrom": {"Si149": 1.598, "Si158": 1.615}, "bond_angles_degrees": [136.0], "iao_charge": -0.89, "iao_charge_in_the_clean_stack": -0.88}], "new_bonds_angstrom": {"In36–O192": 2.34, "O90–O177": 1.44, "O102–In246": 1.96, "O104–In246": 2.01, "O136–In246": 1.96, "O177–In246": 2.35}, "broken_bonds_angstrom": {"In33–O186": 2.69, "In34–O192": 2.89, "In36–O87": 2.86}, "largest_move_of_a_host_atom_angstrom": {"within 5 Å": 0.92, "beyond": 0.69}, "included_correction_for_periodic_images_eV": 0.05, "near_atoms_angstrom": {"In246": [-0.14, 0.03, 0.21], "O104": [1.28, -1.39, 0.09], "O136": [-1.57, -0.85, -0.8], "O102": [0.64, 1.34, 1.44], "O177": [0.92, 0.71, -1.78], "O185": [-1.64, 2.11, 0.6], "Si149": [1.59, -1.76, -1.39], "O90": [1.05, -0.52, -2.51], "Si160": [-0.34, 2.58, 1.55], "Si154": [-2.32, -0.81, -2.2], "Si157": [1.49, 2.2, -2.51], "O224": [-1.52, 0.06, -3.38], "O205": [0.81, -3.05, -1.95], "O204": [1.81, 3.04, -1.15], "O200": [2.1, -0.67, 3.27], "O237": [0.22, 3.9, 0.81], "O87": [3.15, -1.76, -1.75], "O62": [-0.81, 2.82, 3.05], "O98": [-2.35, -2.28, -2.89], "O186": [0.27, 2.79, -3.37], "O233": [2.72, 1.76, -3.47], "Zn44": [-0.98, 1.68, -4.33], "O134": [4.81, 0.86, -1.35], "In36": [4.42, 0.32, -3.24], "Si158": [4.16, -2.78, -2.49], "O241": [-2.52, 4.45, -2.57], "O79": [0.23, -5.13, -3.29], "O82": [-1.75, -2.03, -5.72], "In34": [-3.39, -3.04, -4.42], "O106": [-1.9, 3.07, -5.28], "O192": [5.29, -1.86, -3.18], "O221": [4.0, -0.55, -5.03], "O120": [-5.06, 1.73, -3.67], "In33": [-1.25, 4.79, -4.33], "In23": [4.69, -2.53, -5.25], "O78": [-2.64, -4.86, -5.2], "O222": [-4.4, -2.07, -5.98], "O122": [0.0, -5.41, -5.87], "O183": [-5.16, -4.31, -4.62]}}, "change of HSE06's formation energy in a cell of twice the area, eV": -0.04}, {"charge": "0", "formation_energy_eV": {"HSE06": 7.62, "HISS": 8.02}, "in_HSE06": {"net_spin_moment_mu_B": 1, "atoms": [{"atom": "In246", "bonds_angstrom": {"O136": 1.964, "O102": 1.973, "O104": 1.998, "O177": 2.168}, "bond_angles_degrees": [87.5, 96.5, 103.1, 106.6, 107.1, 141.4], "iao_charge": 1.39}, {"atom": "O177", "bonds_angstrom": {"Si157": 1.664, "In246": 2.168}, "bond_angles_degrees": [159.0], "iao_charge": -0.58, "iao_charge_in_the_clean_stack": -0.94}], "new_bonds_angstrom": {"O102–In246": 1.97, "O104–In246": 2.0, "O136–In246": 1.96, "O177–In246": 2.17}, "largest_move_of_a_host_atom_angstrom": {"within 5 Å": 0.82, "beyond": 0.63}, "hirshfeld_spins": {"O177": 0.65, "O90": 0.23}, "hyperfine_couplings_MHz": [{"atom": "O177", "isotope": "O-17", "isotropic": -85.1, "principal_values": [-309.1, 26.6, 27.2]}, {"atom": "O90", "isotope": "O-17", "isotropic": -100.1, "principal_values": [-181.0, -60.0, -59.3]}, {"atom": "In246", "isotope": "In-115", "isotropic": -41.2, "principal_values": [-44.6, -40.0, -38.8]}, {"atom": "O204", "isotope": "O-17", "isotropic": -12.5, "principal_values": [-33.2, -2.3, -2.1]}], "localised_orbitals": [{"eV": 2.09, "spin": "down", "filling": 0.0, "share_on_the_near_atoms": 0.94, "largest_shares": {"O177": 0.61, "O90": 0.21}}], "included_correction_for_periodic_images_eV": 0.0, "near_atoms_angstrom": {"In246": [0.0, 0.0, 0.0], "O136": [-1.62, -0.76, -0.8], "O102": [0.59, 1.22, 1.44], "O104": [1.45, -1.35, -0.23], "O177": [0.89, 1.11, -1.64], "O185": [-1.66, 2.15, 0.59], "Si149": [1.65, -1.69, -1.76], "Si160": [-0.35, 2.49, 1.54], "O90": [1.01, -0.71, -2.9], "Si154": [-2.36, -0.75, -2.22], "Si157": [1.42, 2.41, -2.52], "O224": [-1.66, 0.15, -3.4], "O205": [0.96, -3.12, -2.07], "O237": [0.28, 3.82, 0.85], "O200": [2.12, -0.63, 3.3], "O204": [1.88, 3.32, -1.25], "O62": [-0.77, 2.74, 3.06]}}, "change of HSE06's formation energy in a cell of twice the area, eV": 0.01}, {"charge": "−1", "formation_energy_eV": {"HSE06": 8.48, "HISS": 9.3, "r²SCAN": 7.34}, "in_HSE06": {"net_spin_moment_mu_B": 0, "atoms": [{"atom": "In246", "bonds_angstrom": {"O136": 1.989, "O104": 2.002, "O102": 2.009, "O177": 2.038}, "bond_angles_degrees": [96.4, 100.0, 106.3, 107.1, 110.4, 134.4], "iao_charge": 1.34}], "new_bonds_angstrom": {"O102–In246": 2.01, "O104–In246": 2.0, "O136–In246": 1.99, "O177–In246": 2.04}, "largest_move_of_a_host_atom_angstrom": {"within 5 Å": 0.76, "beyond": 0.54}, "included_correction_for_periodic_images_eV": 0.09, "near_atoms_angstrom": {"In246": [0.02, 0.28, -0.32], "O104": [1.57, -0.98, -0.43], "O102": [0.58, 1.18, 1.38], "O136": [-1.58, -0.76, -0.89], "O177": [0.17, 1.57, -1.9], "O185": [-1.7, 2.15, 0.68], "Si160": [-0.32, 2.46, 1.56], "Si149": [1.7, -1.62, -1.86], "Si154": [-2.36, -0.79, -2.27], "O90": [1.16, -0.82, -3.14], "O205": [1.0, -3.07, -1.88], "Si157": [1.28, 2.51, -2.53], "O237": [0.29, 3.8, 0.87], "O224": [-1.74, 0.08, -3.53], "O200": [2.14, -0.59, 3.32], "O204": [1.91, 3.39, -1.29], "O62": [-0.67, 2.7, 3.11]}}, "change of HSE06's formation energy in a cell of twice the area, eV": -0.02}], "to_add_to_HSE06's_formation_energies_eV": {"with Si from amorphous SiO₂ that is in equilibrium with the element O": -8.58}, "charges_tried_and_not_held": {"r²SCAN": {"0": "a hole lay in the stack's own filled states, wholly or in part"}}, "agreement_of_the_functionals": {"formation_energies_of_one_sign": "3 of 3"}, "run_times": ["r²SCAN relaxation in our DFT code, 9 runs (245 atoms): 64 to 1,717 s each on 16 vCPUs (AMD EPYC, Intel Xeon).", "search of the defect's forms with the learned potential PET-MAD, 2 runs (245 atoms): 171 to 325 s each on 16 vCPUs (AMD EPYC, Intel Xeon).", "r²SCAN single point with a search for lower states in our DFT code, 2 runs (245 atoms): 119 to 212 s each on 16 vCPUs (AMD EPYC, Intel Xeon 6975P-C).", "r²SCAN rough single points on the proposed forms in our DFT code, 4 runs (245 atoms): 138 to 256 s each on 16 vCPUs (AMD EPYC 9755, Intel Xeon, Intel Xeon 6975P-C).", "relaxations with a learned potential, and not DFT, 2 runs (245 atoms): 8 to 20 s each on one shared H100.", "HSE06 relaxation in our DFT code, 3 runs (245 atoms): 499 to 1,187 s each on 16 vCPUs (AMD EPYC, AMD EPYC 9755).", "HSE06 single point with a search for lower states in our DFT code (245 atoms): 36 s on one H200.", "HSE06 relaxation in our DFT code (245 atoms): 2,609 s on 32 vCPUs (AMD EPYC).", "HSE06 single point with a search for lower states in our DFT code, 3 runs (245 atoms): 617 to 892 s each on 32 vCPUs (AMD EPYC).", "HISS single point with a search for lower states in our DFT code, 3 runs (245 atoms): 57 to 66 s each on one H100.", "HISS single point with a search for lower states in our DFT code (245 atoms): 61 s on one H200.", "TASK single point with a search for lower states in our DFT code, 3 runs (245 atoms): 13 to 17 s each on one H100.", "TASK single point with a search for lower states in our DFT code (245 atoms): 170 s on 16 vCPUs (AMD EPYC).", "HSE06 single point with a search for lower states in our DFT code (245 atoms): 44 s on one H100.", "r²SCAN relaxation in our DFT code (245 atoms): 22 s on one H100.", "HSE06 relaxation in our DFT code (490 atoms): 28 s on one H200.", "HSE06 relaxation in our DFT code, 3 runs (490 atoms): 45 to 102 s each on one H100."]}